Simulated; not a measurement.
{"series": "Exchange of X in BiX3 with HF, in the gas", "what_changes": "the ligand X", "about": "These values are gathered from the members' own records, and the series may have further members that aren't given here. A pair of members is compared in the methods that have both. The methods disagree on it if two put it in opposite orders, each by more than any stated margin, and it's otherwise too close to tell if one is within that margin. Signs are counted likewise. A percentage is null where the mean size is within the margin. Agreement between methods doesn't show that they're right.", "quantities": [{"quantity": "the reaction's enthalpy at 298 K, in kJ/mol", "methods_and_checks": ["Single points, in Gaussian bases, on PBE0-D3(BJ) structures, with shared vibrational and spin–orbit terms. CCSD(T) is in a triple-zeta basis, with MP2's correction to quadruple zeta. A member may never have been made. The check that follows covers only the members that are marked as within it. On 30 measured exchange enthalpies (nearly all the mean, per ligand, of replacing all of a centre's halides, methyls or hydrides with HF or water), ωB97M-V is off by a mean of 5 kJ/mol (11%), and passes the marks that were set beforehand."], "members": [{"member": "BiMe3 (X = Me)", "ωB97M-V": -82.9, "PBE0-D3(BJ)": -75.5, "r²SCAN-D4": -91.1, "ωB97M(2)": -80.8, "CCSD(T)": -70.0}, {"member": "BiPh3 (X = Ph)", "ωB97M-V": -66.6, "PBE0-D3(BJ)": -58.3, "r²SCAN-D4": -74.6, "ωB97M(2)": -58.3, "CCSD(T)": -48.4}, {"member": "BiCl3 (X = Cl)", "ωB97M-V": 27.6, "PBE0-D3(BJ)": 36.2, "r²SCAN-D4": 25.6, "ωB97M(2)": 26.3, "CCSD(T)": 33.5}, {"member": "Bi(NMe2)3 (X = NMe2, dimethylamido)", "ωB97M-V": -70.5, "PBE0-D3(BJ)": -65.6, "r²SCAN-D4": -75.0, "ωB97M(2)": -66.3, "CCSD(T)": -55.8}, {"member": "Bi(OtBu)3 (X = OtBu, tert-butoxo)", "ωB97M-V": -43.1, "PBE0-D3(BJ)": -41.0, "r²SCAN-D4": -46.7, "ωB97M(2)": -39.1}], "agreement": {"margin": 4.0, "all methods": {"on_each_member's_sign": {"agree": 5, "disagree": 0}, "on_each_pair's_order": {"agree": 9, "disagree": 0, "too_close_to_tell": 1}}, "PBE0-D3(BJ) against ωB97M-V": {"on_each_member's_sign": {"agree": 5, "disagree": 0}, "on_each_pair's_order": {"agree": 9, "disagree": 0, "too_close_to_tell": 1}, "mean_difference": 6.26, "mean_absolute_difference_as_percent_of_the_mean_size": 10.8, "mean_absolute_difference_in_changes_between_members_as_percent_of_their_mean_size": 6.6}, "r²SCAN-D4 against ωB97M-V": {"on_each_member's_sign": {"agree": 5, "disagree": 0}, "on_each_pair's_order": {"agree": 9, "disagree": 0, "too_close_to_tell": 1}, "mean_difference": -5.26, "mean_absolute_difference_as_percent_of_the_mean_size": 9.0, "mean_absolute_difference_in_changes_between_members_as_percent_of_their_mean_size": 6.8}, "ωB97M(2) against ωB97M-V": {"on_each_member's_sign": {"agree": 5, "disagree": 0}, "on_each_pair's_order": {"agree": 9, "disagree": 0, "too_close_to_tell": 1}, "mean_difference": 3.46, "mean_absolute_difference_as_percent_of_the_mean_size": 6.8, "mean_absolute_difference_in_changes_between_members_as_percent_of_their_mean_size": 8.6}, "CCSD(T) against ωB97M-V": {"on_each_member's_sign": {"agree": 4, "disagree": 0}, "on_each_pair's_order": {"agree": 5, "disagree": 0, "too_close_to_tell": 1}, "mean_difference": 12.9, "mean_absolute_difference_as_percent_of_the_mean_size": 20.9, "mean_absolute_difference_in_changes_between_members_as_percent_of_their_mean_size": 11.5}}}, {"quantity": "the saddle point's enthalpy over the separate reactants at 298 K, in kJ/mol", "methods_and_checks": ["Single points, in Gaussian bases, on PBE0-D3(BJ) structures, with shared vibrational and spin–orbit terms. CCSD(T) is in a triple-zeta basis, with MP2's correction to quadruple zeta. A member may never have been made. The check that follows covers only the members that are marked as within it. A check on 9 measured activation energies (of β-hydride elimination from alkyls of B, Al and Ga, and of the decay of SiH4, Si2H6 and GeH4) missed its marks, as only 5 gave a saddle in PBE0. With ωB97M-V added for such saddles, 9 of the same cases give one, and ωB97M-V is off by a mean of 10 kJ/mol (6.3%), and most on Si2H6, whose saddle lies under its products. Its changes between like molecules are 83% off, and too few are clear for a verdict. Any complex of the two reactants isn't calculated here. Where a Lewis acid meets a base such as NH3 or H2O, the barrier from their complex can be higher by 100 kJ/mol or more."], "members": [{"member": "BiMe3 (X = Me)", "ωB97M-V": 95.3, "PBE0-D3(BJ)": 90.6, "r²SCAN-D4": 75.3, "ωB97M(2)": 102.9, "CCSD(T)": 112.2}, {"member": "BiPh3 (X = Ph)", "ωB97M-V": 70.2, "PBE0-D3(BJ)": 63.2, "r²SCAN-D4": 47.1, "ωB97M(2)": 75.9, "CCSD(T)": 84.5}, {"member": "BiCl3 (X = Cl)", "ωB97M-V": 36.6, "PBE0-D3(BJ)": 33.3, "r²SCAN-D4": 19.4, "ωB97M(2)": 40.7, "CCSD(T)": 46.5}, {"member": "Bi(NMe2)3 (X = NMe2, dimethylamido)", "note": "The saddle lies below the separate reactants, which first bind to each other.", "ωB97M-V": -62.8, "PBE0-D3(BJ)": -68.1, "r²SCAN-D4": -75.6, "ωB97M(2)": -60.1, "CCSD(T)": -57.1}, {"member": "Bi(OtBu)3 (X = OtBu, tert-butoxo)", "note": "The saddle lies below the separate reactants, which first bind to each other.", "ωB97M-V": -40.9, "PBE0-D3(BJ)": -43.8, "r²SCAN-D4": -53.2, "ωB97M(2)": -36.1}], "agreement": {"margin": 4.0, "all methods": {"on_each_member's_sign": {"agree": 5, "disagree": 0}, "on_each_pair's_order": {"agree": 10, "disagree": 0}}, "PBE0-D3(BJ) against ωB97M-V": {"on_each_member's_sign": {"agree": 5, "disagree": 0}, "on_each_pair's_order": {"agree": 10, "disagree": 0}, "mean_difference": -4.64, "mean_absolute_difference_as_percent_of_the_mean_size": 7.6, "mean_absolute_difference_in_changes_between_members_as_percent_of_their_mean_size": 2.4}, "r²SCAN-D4 against ωB97M-V": {"on_each_member's_sign": {"agree": 5, "disagree": 0}, "on_each_pair's_order": {"agree": 10, "disagree": 0}, "mean_difference": -17.1, "mean_absolute_difference_as_percent_of_the_mean_size": 27.9, "mean_absolute_difference_in_changes_between_members_as_percent_of_their_mean_size": 6.7}, "ωB97M(2) against ωB97M-V": {"on_each_member's_sign": {"agree": 5, "disagree": 0}, "on_each_pair's_order": {"agree": 10, "disagree": 0}, "mean_difference": 4.98, "mean_absolute_difference_as_percent_of_the_mean_size": 8.1, "mean_absolute_difference_in_changes_between_members_as_percent_of_their_mean_size": 2.7}, "CCSD(T) against ωB97M-V": {"on_each_member's_sign": {"agree": 4, "disagree": 0}, "on_each_pair's_order": {"agree": 6, "disagree": 0}, "mean_difference": 11.7, "mean_absolute_difference_as_percent_of_the_mean_size": 17.7, "mean_absolute_difference_in_changes_between_members_as_percent_of_their_mean_size": 7.5}}}]}